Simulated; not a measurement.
{"formula": "UPu2S4", "space_group": "Pbam", "property": "electric field gradients and quadrupole couplings", "method": {"name": "r²SCAN", "program": "dft", "known_error": "In our tests on 74 crystals, none a known magnet or with a U, 83 quadrupole couplings lay typically 10% from the measured ones, but small ones can be far off, and in four salts with nearly degenerate d orbitals Fe's Mössbauer splittings were mostly 1.6 to 3 times too large."}, "notes": ["The gradients are for atoms at rest. Vzz is the tensor's principal value of largest size. A coupling is the size of eQVzz/h, for the isotope's tabulated quadrupole moment Q (Stone, IAEA, INDC(NDS)-0833, 2021). A site's number counts its element's sites in the structure's order.", "Spin–orbit coupling is left out, which can move the gradients at and beside U and Pu. In our tests it moved some heavy elements' by next to nothing, and Bi's in Bi₂Se₃ by over half.", "The remaining notes are on the crystal's structure and ground state.", "A partly filled 5f shell has several states in r²SCAN, and a calculation can end in one that is up to 0.1 eV per atom above the lowest, with another gap and another ranking of the magnetic orders. In our tests, r²SCAN's volumes for metals with moments on uranium, plutonium or americium ran from 6% too small to 15% too large.", "The ground state's moments on uranium and plutonium are the spins alone, without the orbital moments that spin–orbit coupling brings. The real moments on uranium and plutonium, and their order, may be quite different, and in many such metals they vanish.", "r²SCAN can give a metal moments that are too large, or that the real one lacks, and can choose the wrong order."], "caution": "The crystal's structure or ground state is in some doubt; see the notes after the results.", "values": {"sites": {"U": {"Vzz_1e21_V_per_m2": null}, "Pu": {"Vzz_1e21_V_per_m2": null}, "S1": {"Vzz_1e21_V_per_m2": -3.57, "asymmetry": 0.08, "Vzz_axis": "towards a neighbouring U", "isotope": "33S", "quadrupole_coupling_size_MHz": 6.0, "highest_NQR_line_MHz": 3.0}, "S2": {"Vzz_1e21_V_per_m2": 2.58, "asymmetry": 0.54, "Vzz_axis": "towards a neighbouring Pu", "isotope": "33S", "quadrupole_coupling_size_MHz": 4.32, "highest_NQR_line_MHz": 2.26}}}, "structure": {"cell": {"a": 7.13, "b": 11.622, "c": 4.153}, "sites": [["U", "2a", 0, 0, 0], ["Pu", "4h", 0.0902, 0.3175, 0.5], ["S", "4g", 0.1392, 0.7801, 0], ["S", "4h", 0.2513, 0.0461, 0.5]], "relaxed_in": "r²SCAN", "starting_structure": "a calculated one from the Alexandria database"}, "ground_state": {"method": "r²SCAN", "program": "dft", "energy_above_hull_meV_per_atom": 77, "magnetic_order": "antiferromagnetic"}, "notes_on_the_results": {"notes": ["In 10²¹ V/m², Vzz comes out as +15.7 (asymmetry 0.40) at U and −20.4 (asymmetry 0.69) at Pu. That isn't given as a value, since the f shell may be partly filled, and this calculation can't be relied on for which of its orbitals are filled.", "By Löwdin's projections, S1's p orbital along the axis of Vzz holds 1.54 electrons, and the two across it 1.50 each on average; S2's p orbital along the axis of Vzz holds 1.51 electrons, and the two across it 1.53 each on average. These counts move charge from anions to cations, so they compare only between sites with like neighbours, and to about 0.03 electron. In our tests an imbalance of under 0.2 electron followed the gradient poorly.", "The gradients are those of the magnetic state, whose order, uneven filling of the orbitals or slight distortion can give a site a gradient or an asymmetry that the structure's symmetry forbids. Where it makes a site's atoms differ, the largest is given. Vzz runs from −3.57 to −2.54 at S1 and from −20.4 to +17.2 at Pu. An NQR line leaves out the hyperfine field of that order, which would split it.", "The remaining notes are on the crystal's structure and ground state.", "In its magnetic order, a distortion shifts atoms by up to 0.04 Å, which is averaged out in the structure that is given.", "DFT can miss strong correlation in the 5f bands of uranium and plutonium, so the real states at the Fermi level may be quite different.", "Spin–orbit coupling takes the ground state's density of states at the Fermi level from 0.47 to 0.64 per eV per atom. So large a change may come from a sharp peak, and is then unreliable."]}, "run_times": {"this_property": ["r²SCAN single point with electric field gradients, with its SCF unconverged, 3 runs (56 atoms, spin-polarised): from 15 min to 43 min (both of those: 40 k-points) on 16 vCPUs (Intel Xeon), summing to 91 min.", "r²SCAN single point with electric field gradients, 2 runs (56 atoms, spin-polarised): 46 min (80 k-points) and 50 min (40 k-points) on 32 vCPUs (Intel Xeon).", "r²SCAN single point, with its SCF unconverged (56 atoms, 80 k-points, spin-polarised): 19 min on 16 vCPUs (AMD EPYC).", "r²SCAN single point (56 atoms, 80 k-points, spin-polarised): 83 min on 32 vCPUs (Intel Xeon).", "Together these used 125 vCPU-hours."]}}